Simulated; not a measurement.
{"formula": "InAlSe3", "space_group": "Cmc2_1", "property": "one free layer's structure and bands, and the energy to peel it off the crystal", "method": {"name": "r²SCAN+rVV10, with HSE06 for the gap that is marked so", "program": "dft", "known_error": "In our tests its exfoliation energies lay within the wide scatter of measurements for three crystals and 35% under the one measurement for a fourth, the gaps of 11 monolayers were on average a fifth narrower than tunnelling spectra give on a substrate (which itself narrows them), and the ionisation energies of three dichalcogenides were within 0.15 eV of the usual values on a substrate, so that with the narrow gaps their affinities came out 0.4 to 0.6 eV too large, while wide-gap BN's ionisation energy was 1.5 eV too small. Those tests were all without HSE06."}, "notes": ["X lies along the layer's a, and Y along its b.", "The layer's values leave out spin–orbit coupling.", "The shortest contact between the crystal's layers is Se–Se.", "The layer was relaxed with about 14 Å of vacuum between its images, keeping its symmetry, and wasn't tested for distortions or unstable vibrations. Its cell is converged to about 0.3% by its stress, with any steps made between relaxations in fixed cells.", "The space group and the ground state are the bulk crystal's, as are the sizes of the errors in the later notes, though their warnings about the method hold for the layer too.", "The remaining notes are on the crystal's structure and ground state.", "The gap in r²SCAN+rVV10 is typically 20 to 30% too narrow, by our tests."], "caution": "Some of these results are doubtful; see the notes after them.", "values": {"exfoliation_energy_meV_per_Å2": 15.8, "exfoliation_energy_meV_per_atom": 40, "layer_band_gap_eV": 1.9, "layer_gap_is_direct": null, "layer_least_direct_gap_eV": 1.91, "layer_least_direct_gap_at": "Γ", "layer_band_gap_hse06_eV": 2.28, "layer_ionisation_energy_eV": 6.57, "layer_electron_affinity_eV": 4.67, "layer_magnetic_order": "none", "layer_thickness_between_outermost_nuclei_Å": 7.56, "layer_strain_when_freed_percent": {"least": -0.3, "greatest": 0.2}, "layer_spacing_in_the_crystal_Å": 10.16, "shortest_contact_between_layers_Å": 3.91}, "structure": {"free_layer": {"layer_group_in_its_standard_setting": "pm2_1n", "cell": {"a": 3.916, "b": 6.448, "gamma": 90.0}, "columns": ["element", "x", "y", "height_Å"], "atoms": [["In", 0.5, 0.5315, -1.731], ["In", 0.0, 0.0315, 1.731], ["Al", 0.0, 0.9688, -2.685], ["Al", 0.5, 0.4688, 2.685], ["Se", 0.5, 0.8273, -3.778], ["Se", 0.0, 0.3316, -3.006], ["Se", 0.0, 0.7845, -0.57], ["Se", 0.5, 0.2845, 0.57], ["Se", 0.5, 0.8316, 3.006], ["Se", 0.0, 0.3273, 3.778]], "relaxed_in": "r²SCAN+rVV10"}, "bulk_crystal": {"cell": {"a": 3.927, "b": 20.327, "c": 6.438}, "sites": [["In", "4a", 0, 0.1652, 0], ["Al", "4a", 0, 0.3828, 0.0633], ["Se", "4a", 0, 0.0638, 0.7053], ["Se", "4a", 0, 0.2784, 0.2465], ["Se", "4a", 0, 0.3973, 0.6995]], "relaxed_in": "r²SCAN+rVV10", "starting_structure": "a calculated one from the Alexandria database"}}, "ground_state": {"method": "r²SCAN+rVV10", "program": "dft", "energy_above_hull_meV_per_atom": 8, "magnetic_order": "none"}, "notes_on_the_results": {"notes": ["The layer's gap comes out indirect, with its valence top at a point 0.3 of the way from Γ to Y and its conduction bottom at Γ, but by under 0.1 eV, too little for the method to settle.", "In HSE06, by the DFT code, at the same positions and without spin–orbit coupling, the layer's gap is 2.28 eV, direct or nearly so. The crystal's gap in HSE06 is 2.00 eV.", "The remaining notes are on the crystal's structure and ground state.", "The crystal lies 8 meV per atom above another structure of this formula, one from the Materials Project in space group P6_1."]}, "run_times": {"this_property": ["r²SCAN+rVV10 single point, 8 runs (10 atoms): from 17 s to 32 s (both of those: 72 k-points) on 4 vCPUs (AMD EPYC), summing to 3.4 min.", "r²SCAN+rVV10 relaxation in a fixed cell, 4 runs (10 atoms, 24 k-points, cell with vacuum): from 11 s to 16 s (both of those: 4 steps) on 16 vCPUs (AMD EPYC), summing to 53 s.", "r²SCAN+rVV10 single point with band energies (10 atoms, 24 k-points, bands at 53 k-points, cell with vacuum): 18 s on 16 vCPUs (AMD EPYC).", "r²SCAN+rVV10 single point with band energies (10 atoms, 24 k-points, bands at 18 k-points, cell with vacuum): 34 s on 4 vCPUs (AMD EPYC).", "HSE06 single point with band energies, 2 runs (10 atoms): 37 s (36 k-points, bands at 4 k-points) and 52 s (18 k-points, bands at 5 k-points) on 16 vCPUs (AMD EPYC).", "Together these used 58 vCPU-minutes."]}}